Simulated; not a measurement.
{"formula": "Ti0.5Cr1.5AlC", "space_group": "P6_3/mmc", "property": "random alloy", "of": {"alloy": "(Ti1-xCrx)2AlC", "x": 0.75}, "method": {"name": "r²SCAN on a special quasirandom cell of 64 atoms, at 0 K and without the entropy of mixing", "program": "The DFT code, and icet 4.0 for the arrangement", "known_error": "We have no test on such alloys, and in our tests on eight alloys of two metals, the mixing energy missed the measured or fitted one by 17 meV per atom on average, and by 48 in Cu–Au."}, "notes": ["In our tests on metals, r²SCAN made strong magnets' moments 14% too large on average, and gave moments to many that have no magnetic order, which can also shift a mixing energy.", "The distances are means over each shared site's 3 nearest atoms.", "r²SCAN puts the magnetic metals Cr, Fe and Co too low in energy beside many of their compounds, so one that has been made can seem unstable, most of all where that element is among its competing phases. In our tests, the formation energies of CoSb, Co₂P, Zr₂Co, HfCo₂, FeGe, FeSi and Cr₃Si lay about 0.1 to 0.2 eV per atom above measured ones, but those of Pt's alloys with Cr or Fe (CrPt₃, FePt, FePt₃ and Fe₃Pt) lay about as far below."], "caution": "Some of these results are doubtful; see the notes after them.", "structure": {"cell": {"a": 2.896, "c": 13.029}, "sites": [[{"Ti": 0.25, "Cr": 0.75}, "4f", "1/3", "2/3", 0.5856], ["Al", "2c", "1/3", "2/3", 0.25], ["C", "2a", 0, 0, 0]], "relaxed_in": "r²SCAN", "starting_structure": "one between the relaxed Ti2AlC and Cr2AlC, both begun in the structure of Ti2AlC, which is a calculated one from the Materials Project"}, "values": {"mixing_energy_meV_per_atom": 24.7, "interaction_parameter_eV_per_shared_site": 0.264, "formation_energy_eV_per_atom": -0.272, "net_spin_moment_μB_per_atom": null, "mean_sizes_of_spin_moments_in_atomic_spheres_μB": {"Cr": 1.3, "C": 0.07}, "density_g_per_cm3": 4.95, "volume_Å3_per_atom": 11.83, "volume_above_vegards_law_percent": -0.4, "mean_nearest_neighbour_distances_Å": {"Ti–C": 2.06, "Cr–C": 1.99}}, "ground_state": {"method": "r²SCAN", "program": "dft", "energy_above_hull_meV_per_atom": 109}, "notes_on_the_results": {"notes": ["Those differ slightly, which adds to the error of any difference between the runs, and can by itself fail a check.", "Among measured and predicted phases the hull is of TiCr2AlC2 (P6_3/mmc) and CrAl (Pm-3m), and lies 84 meV per atom below the end members in this structure, from which the mixing energy is taken.", "The mixing energy takes the end members on the cell's own k-points, and would be 24.7 meV per atom with them on their usual meshes. In our tests on small cells of metals, the k-points left errors of up to 4 meV per atom in the mixing energy.", "The cell's spins were started in the antiferromagnetic order that was found for Cr2AlC. No other start was tried, so a lower state may exist, and a real alloy's spins may be disordered. The mixing energy is taken from each end member's own lowest state, which for Ti2AlC has no moments.", "The cell's net moment of 0.04 μB per atom doesn't count as a value, since it depends on how this one arrangement shares the atoms between the two directions of spin.", "The structure is the supercell's average, in Ti2AlC's symmetry, and the atoms lie up to 0.14 Å from its sites. A learned potential took the relaxation's first steps, and DFT finished it.", "The formation energy is relative to antiferromagnetic bcc Cr, ω-Ti (lower in r²SCAN than its usual form), fcc Al and graphite.", "Another structure of this formula, one from the Materials Project in space group P3m1, lies 12 meV per atom below the crystal. That structure has a formation energy of −0.284 eV per atom and 11.9 Å³ per atom, and is listed with 8 atoms in its primitive cell. On its own mesh of k-points, that structure's gap is zero in r²SCAN."]}, "run_times": {"this_property": ["r²SCAN single point, 5 runs (8 atoms): from 3 s (432 k-points, light settings) to 11 s (128 k-points, spin-polarised) on 4 vCPUs, summing to 36 s.", "r²SCAN relaxation (8 atoms, 432 k-points, 6 steps): 10 s on 4 vCPUs (Intel Xeon 6975P-C).", "r²SCAN single point with band energies (8 atoms, 507 k-points, bands at 164 k-points): 7 s on 4 vCPUs (AMD EPYC 9R45).", "The learned potential PET-OMat, first guess at the structure, which DFT may not use (8 atoms): 11 s on 4 vCPUs (AMD EPYC).", "r²SCAN single point, 12 runs (8 atoms): from 5 s (432 k-points, light settings) to 17 s (1,156 k-points, spin-polarised) on 4 vCPUs (AMD EPYC), summing to 2.1 min.", "r²SCAN single point, 10 runs (spin-polarised): from 8 s (16 atoms, 216 k-points, light settings) to 6.4 min (64 atoms, 128 k-points) on 16 vCPUs (AMD EPYC), summing to 8.1 min.", "r²SCAN relaxation, 7 runs (spin-polarised): from 11 s (8 atoms, 507 k-points, 7 steps) to 6.4 min (64 atoms, 60 k-points, 5 steps) on 16 vCPUs (AMD EPYC), summing to 8.0 min.", "r²SCAN single point (8 atoms, 432 k-points, spin-polarised, light settings): 2.2 min on 4 vCPUs (AMD EPYC).", "r²SCAN single point with band energies (16 atoms, 504 k-points, bands at 222 k-points, spin-polarised): 27 s on 16 vCPUs (AMD EPYC).", "The learned potential PET-OMat, relaxations of the shaken end members, with the choice of their supercell (64 atoms): 35 s on 4 vCPUs (AMD EPYC).", "icet and the learned potential PET-OMat, search for a special quasirandom structure, and its relaxation to start DFT from (64 atoms): 37 s on 4 vCPUs (AMD EPYC).", "Together these used 4.9 vCPU-hours.", "Its runs, timed or not, include those on its pure end members."]}}